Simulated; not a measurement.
{"formula": "C", "space_group": "P6_3/mmc", "property": "relaxed structure and ground state", "method": {"name": "r²SCAN+D4", "program": "dft", "in_general": "The crystal is relaxed with density functional theory in a plane-wave PAW code, using r²SCAN+D4, with spin. That is r²SCAN, a meta-GGA functional, with the D4 correction for dispersion forces. DFT starts from a learned potential's guess (PET-MAD or PET-OMat) where that lies near the starting structure, and from the starting structure too where the guess goes far. A few collinear magnetic orders are tried wherever a moment survives, and the relaxation keeps the starting symmetry unless such an order lowers it. All this is at 0 K, for perfectly ordered crystals, without zero-point energy, spin–orbit coupling or a Hubbard U. D4 adds an attraction between pairs of atoms, whose strength goes by their elements, their numbers of neighbours and their estimated charges, and a term for triples. For many elements the pairs' strength can change abruptly with the number of neighbours, which put steps of up to 40 meV per atom in the energies of their measured crystals as we scaled the cells. Such steps turned up with Be, Na, Mg, K, Ca, Cr, Mn, Fe, Co, Ni, Rb, Sr, Tc, Ru, Pd, In, Sn, Cs, Ba, Eu, Re, Os, Tl and Pb, though seldom with some of them. Smaller ones, of up to about 7 meV per atom, also turned up with some of the other elements, most often Mo and W."}, "structure": {"cell": {"a": 2.453, "c": 6.752}, "sites": [["C", "2b", 0, 0, 0.25], ["C", "2c", "1/3", "2/3", 0.25]], "relaxed_in": "r²SCAN+D4", "starting_structure": "a measured one from the Crystallography Open Database", "before_relaxation": {"space_group": "P6_3/mmc", "cell": {"a": 2.464, "c": 6.711}, "sites": [["C", "2b", 0, 0, 0.25], ["C", "2c", "1/3", "2/3", 0.25]]}}, "values": {"volume_Å3_per_atom": 8.8, "density_g_per_cm3": 2.27, "formation_energy_eV_per_atom": 0.0, "band_gap_eV": 0.0, "magnetic_order": "none"}, "measured": ["Measured at an unlisted temperature: a = 2.464 Å and c = 6.711 Å (Trucano and Chen, Nature, 1975; COD 9011577). The relaxed volume is 0.3% smaller."], "notes_on_the_results": {"notes": ["Relaxed C: space group P6_3/mmc, 4 atoms in the primitive cell, 8.80 Å³ per atom, 2.27 g/cm³", "Neighbours: C1 has 3 C at 1.42 Å. C2 has 3 C at 1.42 Å.", "The strongest bonds, judged by their lengths, form layers, and the shortest contact between those is C–C at 3.38 Å.", "DFT ends in this structure both from the starting structure and from a learned potential's guess.", "Formation energy: 0.000 eV per atom, from graphite (space group P6_3/mmc).", "Magnetism: no moments survive from a start with parallel spins.", "Band gap (r²SCAN+D4): none, as the valence and conduction bands overlap, by at least 0.03 eV. The density of states at the Fermi level, averaged over about 0.1 eV, is under 0.02 per eV per atom."]}, "run_times": {"this_calculation": ["r²SCAN+D4 single point, 2 runs (4 atoms, spin-polarised): 2 s (324 k-points) and 3 s (243 k-points) on 4 vCPUs (AMD EPYC).", "r²SCAN+D4 relaxation, 3 runs (4 atoms): from 3 s (1,350 k-points, 3 steps) to 9 s (1,125 k-points, 10 steps) on 4 vCPUs (AMD EPYC), summing to 15 s.", "r²SCAN+D4 relaxation (4 atoms, 7,290 k-points, 4 steps): 7 s on 16 vCPUs (Intel Xeon).", "r²SCAN+D4 single point with band energies, 4 runs (4 atoms, 1,536 k-points): from 1 s (bands at 6 k-points) to 6 s (bands at 1,314 k-points) on 4 vCPUs (AMD EPYC), summing to 12 s.", "Together these used 4.0 vCPU-minutes."]}}